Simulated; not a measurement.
{"formula": "TlCuPaTe3", "space_group": "Cmcm", "property": "relaxed structure and formation energy", "method": {"name": "r²SCAN+rVV10", "program": "dft", "known_error": "On compounds of Pa to Cm in our tests, with or without rVV10, it missed over 50 measured formation enthalpies by 0.07 to 0.08 eV per atom and 147 volumes by 2.2% on average. Its competing phases and elements may have used any of our builds. Put on one zero, their energies agreed within 0.13 meV per atom in nine of ten, but about one magnetic run in fifty ended in another state."}, "notes": ["A learned potential took the relaxation's first steps, and DFT finished it. No distortion of lower symmetry was looked for, except any that an order of spins or orbitals brings, so the crystal may be unstable against one.", "The values with spin–orbit coupling rest on a further run, with no atom moved and the spins started along c. All the others leave it out. With Pa to Cm we haven't tested the coupling's effect on the formation energy against measurement, and it can differ much between functionals and between programs.", "The hull is built from a list of measured and predicted phases of these elements, in the same method. Most of those were relaxed by a learned potential and then loosely by DFT, which in a few left the potential's cell as it was.", "In our tests the cohesive energies of 22 transition metals missed by 0.4 eV per atom on average, and a compound carries its elements' errors in proportion.", "In our tests the cohesive energies of Th to Cm missed by up to 1 eV per atom.", "Without spin–orbit coupling, which lowers free atoms of Tl, Pb, Bi and Po, the cohesive energy is too high.", "A label such as Te1 counts that element's sites, in the structure's order.", "The formation energy is relative to hcp Tl, fcc Cu, tetragonal Pa and trigonal Te.", "Our list of phases has no other structure of this formula, so none was compared.", "Few compounds of Pa have been made, so a missing competing phase is likelier than usual.", "A partly filled 5f shell has several states in r²SCAN, and a calculation can end in one that is up to 0.1 eV per atom above the lowest, with another gap and another ranking of the magnetic orders.", "The moments on protactinium are the spins alone, without the orbital moment, which opposes the spin and is usually as large or larger. The real moments on protactinium, and their order, may be quite different, or they may vanish.", "Protactinium has no stable isotope, so this crystal is radioactive.", "Its gap is called direct or indirect in the zone of the magnetic cell, which is twice as large as the crystal's primitive cell and folds its bands.", "With moments on an open 5f shell, the gap in r²SCAN+rVV10 was typically one to two thirds of HSE06's in our tests, both without spin–orbit coupling, which may narrow them.", "With spin–orbit coupling a gap in r²SCAN+rVV10 is usually too narrow, so it needn't be nearer the real one than the gap without.", "r²SCAN+rVV10 can choose the wrong magnetic order, or give one to a crystal that really has none."], "caution": "Some of these results are doubtful; see the notes after them.", "values": {"formation_energy_eV_per_atom": -0.685, "energy_above_hull_meV_per_atom": 0, "cohesive_energy_eV_per_atom": 4.16, "band_gap_eV": 0.68, "gap_is_direct": true, "least_direct_gap_eV": 0.68, "density_g_per_cm3": 7.85, "volume_Å3_per_atom": 31.1, "magnetic_order": "antiferromagnetic", "kind_of_order_is_decided_in_this_method": true, "net_moment_μB_per_formula_unit": 0.0, "formation_energy_with_spin_orbit_eV_per_atom": -0.656, "band_gap_with_spin_orbit_eV": 0.46, "dimensions_of_bonding": 3, "is_polar": false, "nearest_neighbours_Å": {"Cu–Te": 2.63, "Pa–Te": 3.05, "Tl–Te": 3.46}, "neighbours": {"Tl": "8 Te (4 at 3.46, 2 at 3.48 and 2 at 4.00 Å) and 2 Cu at 3.93 Å", "Cu": "4 Te (2 at 2.63 and 2 at 2.68 Å) [CuTe₄ tetrahedron]", "Pa": "6 Te (2 at 3.05 and 4 at 3.08 Å) [PaTe₆ octahedron]", "Te1": "2 Cu at 2.68 Å (108° apart), 2 Pa at 3.05 Å and 2 Tl at 3.48 Å", "Te2": "1 Cu at 2.63 Å, 2 Pa at 3.08 Å and 3 Tl (2 at 3.46 and 1 at 4.00 Å)"}, "shortest_distances_of_other_pairs_Å": {"Cu–Pa": 3.61}, "lowest_mixture_of_other_formulas": [{"formula": "TlPa2Te5", "space_group": "I4/mcm", "share_of_atoms": 0.533, "formation_energy_eV_per_atom": -0.913, "structure_is_from": "Alexandria"}, {"formula": "TlCuPaTe4", "space_group": "P2_1/m", "share_of_atoms": 0.233, "formation_energy_eV_per_atom": -0.609, "structure_is_from": "Alexandria"}, {"formula": "Cu", "share_of_atoms": 0.133}, {"formula": "Tl2Te", "space_group": "C2/c", "share_of_atoms": 0.1, "formation_energy_eV_per_atom": -0.342, "structure_is_from": "the Materials Project"}], "energy_above_that_mixture_meV_per_atom": -22}, "structure": {"cell": {"a": 4.325, "b": 15.165, "c": 11.381}, "sites": [["Tl", "4c", 0, 0.2483, 0.25], ["Cu", "4c", 0, 0.532, 0.25], ["Pa", "4a", 0, 0, 0], ["Te", "4c", 0, 0.9281, 0.25], ["Te", "8f", 0, 0.3636, 0.5657]], "relaxed_in": "r²SCAN+rVV10", "before_relaxation": {"source": "a calculated one from the Open Quantum Materials Database", "space_group": "Cmcm", "cell": {"a": 4.242, "b": 15.773, "c": 11.31}, "sites": [["Tl", "4c", 0, 0.2445, 0.25], ["Cu", "4c", 0, 0.5318, 0.25], ["Pa", "4a", 0, 0, 0], ["Te", "4c", 0, 0.9279, 0.25], ["Te", "8f", 0, 0.3661, 0.5641]]}}, "notes_on_the_results": {"notes": ["Through its 8 Te, Tl shares faces with 2 Tl, edges with 4 Tl, 3 Cu and 6 Pa, and corners with 4 Cu and 4 Pa. Through its 4 Te, Cu shares edges with 3 Tl and 4 Pa, and corners with 4 Tl and 2 Cu (Cu–Te–Cu 108°). Through its 6 Te, Pa shares edges with 6 Tl, 4 Cu and 2 Pa, and corners with 4 Tl and 2 Pa (Pa–Te–Pa 138°).", "The relaxed crystal is itself among the listed phases, one from OQMD.", "Against the structure on which the magnetic orders were first compared, the lowest one's relaxation strains the crystal by up to 2.7%.", "Spin–orbit coupling changes the gap by at most a third, and on average narrows the direct gaps by under a third of the least one, so the bands are taken not to be inverted by it. Its band edges weren't searched for again with spin–orbit coupling, so its gap with that may be too wide."]}, "run_times": {"relaxation_and_ground_state": ["The learned potential PET-MAD, first guess at the structure, which DFT may not use (12 atoms): 17 s on 4 vCPUs (AMD EPYC).", "r²SCAN+rVV10 single point, 2 runs (12 atoms): 24 s (144 k-points, light settings) and 50 s (24 k-points, spin-polarised) on 4 vCPUs (Intel Xeon).", "r²SCAN+rVV10 single point, 11 runs (spin-polarised, light settings): from 17 s (12 atoms, 160 k-points) to 3.8 min (24 atoms, 90 k-points) on 16 vCPUs (Intel Xeon), summing to 13 min.", "r²SCAN+rVV10 relaxation, 6 runs (spin-polarised): from 57 s (12 atoms, 120 k-points, 7 steps) to 3.2 min (24 atoms, 36 k-points, 6 steps) on 16 vCPUs, summing to 11 min.", "r²SCAN+rVV10 single point with band energies, 4 runs (24 atoms, spin-polarised): from 50 s (20 k-points, bands at 15 k-points) to 8.1 min (72 k-points, bands at 88 k-points) on 16 vCPUs (Intel Xeon), summing to 14 min.", "r²SCAN+rVV10+SOC single point with band energies (24 atoms, 20 k-points, bands at 15 k-points): 4.0 min on 16 vCPUs (Intel Xeon).", "Together these used 11 vCPU-hours."]}}